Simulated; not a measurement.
{"formula": "Sr2MnGaO5", "space_group": "Ima2", "property": "surface energy and band edges", "of": {"face": "(1 1 0)", "terminations": ["Mn, with SrO at 0.53 Å beneath it as cut", "SrO, with 2 O at 0.80 Å beneath it as cut"]}, "method": {"name": "r²SCAN+U (U = 1.7 eV on Mn) on a slab", "program": "dft"}, "notes": ["The cut breaks 17.3 Sr–O (2.51 to 2.67 Å) and 6.5 Mn–O (1.92 to 2.39 Å) bonds per nm², for the two new faces together.", "The slab's two sides differ, so its energy and stress are their means, and any pair of numbers is in the order of the terminations.", "With a U, the d or f electrons at a face may have several states, and no other was sought.", "The slab is bare and stoichiometric. A learned potential (PET-OMat) chose its cut.", "The remaining notes are on the crystal's structure and ground state.", "In our tests on oxides, the gap in r²SCAN with a U missed measured ones by 0.5 eV on average, and was about as often too wide as too narrow.", "r²SCAN+U can choose the wrong magnetic order, or give one to a crystal that really has none."], "caution": "Some of these results are doubtful; see the notes after them.", "structure": {"cell": {"a": 16.33, "b": 5.498, "c": 5.355}, "sites": [["Sr", "8c", 0.1122, 0.0134, 0], ["Mn", "4a", 0, 0, 0.5027], ["Ga", "4b", 0.25, 0.5695, 0.9601], ["O", "4b", 0.25, 0.6222, 0.6119], ["O", "8c", 0.0049, 0.7484, 0.7517], ["O", "8c", 0.1457, 0.0423, 0.5196]], "relaxed_in": "r²SCAN+U (U = 1.7 eV on Mn)", "starting_structure": "a measured one from the Crystallography Open Database", "slab": {"atoms": 54, "thickness_A": 15.6, "surface_cell": {"a": 5.35, "b": 9.02, "gamma": 72.7}}}, "values": {"mean_surface_energy_J_per_m2": null, "ionisation_energy_eV": null, "electron_affinity_eV": null}, "ground_state": {"method": "r²SCAN+U", "program": "dft", "energy_above_hull_meV_per_atom": 0, "magnetic_order": "antiferromagnetic"}, "notes_on_the_results": {"notes": ["As cut, the slab has an electric field inside, from a polar cut or from charge that passes between its sides, and it wasn't relaxed. Another termination of this face needn't have one. Such a field tilts a slab's levels, and makes its energy depend on its thickness. So its figures are unreliable, and none is given as a value.", "The remaining notes are on the crystal's structure and ground state.", "Against the structure on which the magnetic orders were first compared, the lowest one's relaxation strains the crystal by up to 2.2% and shifts atoms by up to 0.06 Å."], "on_the_method": {"known_error": "None applies, since it gives no value."}}, "run_times": {"this_property": ["The learned potential PET-OMat, first guess at the structure, which DFT may not use (18 atoms): 8 s on 4 vCPUs (Intel Xeon).", "The learned potential PET-OMat, screening and relaxations of candidate slabs, 5 runs (at most 96 atoms): from 61 s (1 face) to 3.2 min (12 faces) on 16 vCPUs, summing to 9.6 min.", "r²SCAN+U single point, 31 runs (spin-polarised): from 40 s (36 atoms, 30 k-points) to 15 min (90 atoms, 55 k-points, cell with vacuum) on 16 vCPUs (AMD EPYC), summing to 2.1 h.", "r²SCAN+U single point, 4 runs (18 atoms, spin-polarised): from 41 s (48 k-points) to 68 s (56 k-points) on 4 vCPUs (AMD EPYC), summing to 3.8 min.", "r²SCAN+U single point, 4 runs (spin-polarised, cell with vacuum): from 8.7 min (72 atoms, 60 k-points) to 13 min (90 atoms, 55 k-points) on 32 vCPUs (AMD EPYC), summing to 45 min.", "r²SCAN+U relaxation in a fixed cell, 20 runs (spin-polarised): from 24 s (18 atoms, 56 k-points, 5 steps) to 39 min (90 atoms, 28 k-points, cell with vacuum, 16 steps) on 16 vCPUs (AMD EPYC), summing to 2.3 h.", "HSE06 single point with band energies (18 atoms, 32 k-points, bands at 3 k-points, spin-polarised): 76 s on 16 vCPUs (AMD EPYC).", "r²SCAN+U single point with band energies (18 atoms, 32 k-points, bands at 1 k-point, spin-polarised): 26 s on 4 vCPUs (AMD EPYC).", "r²SCAN+U single point with band energies, 2 runs (108 atoms, spin-polarised, cell with vacuum): 5.9 min (6 k-points, bands at 14 k-points) and 12 min (12 k-points, bands at 22 k-points) on 16 vCPUs (AMD EPYC).", "HSE06 single point (36 atoms, 16 k-points, spin-polarised, cell with vacuum): 55 min on 16 vCPUs (AMD EPYC).", "HSE06 single point, 2 runs (72 atoms, spin-polarised, cell with vacuum): 63 min (3 k-points) and 88 min (4 k-points) on 32 vCPUs (AMD EPYC).", "HSE06 single point, unfinished, 2 runs (54 atoms, 8 k-points, spin-polarised, cell with vacuum): 10 to 20 h each on 16 vCPUs (AMD EPYC).", "Together these used 678 vCPU-hours.", "These runs were for 8 cuts of its faces together."]}}